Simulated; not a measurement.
{"material": "amorphous Ge₄₉Sb₇Se₂₂Te₂₂", "nominal_atomic_percent": {"Ge": 49.0, "Sb": 7.0, "Se": 22.0, "Te": 22.0}, "how_its_cells_were_made": "A learned potential (a NEP) cooled 6 melts of about 100 atoms (starting temperature 1200 K) at 0.7 K/ps, under 0.3 GPa, and another, PET-MAD, annealed them. VASP, in r²SCAN+rVV10 without spin, then relaxed each glass's atoms and volume at 0 K. The melts were cooled under a load, which was chosen to bring six trial glasses near their measured densities. So fast a quench leaves more disorder than a real glass has, and the composition may really crystallise or unmix.", "cell": "Number 1 of 6. One cell's values scatter about the glass's.", "atoms_in_the_cell": {"Ge": 49, "Sb": 6, "Se": 22, "Te": 22}, "structure": {"method": "A learned potential's quench, last relaxed in r²SCAN+rVV10 by our DFT code.", "cubic_cell_side_angstrom": 14.161, "positions_angstrom": {"Ge": [[10.45, 8.71, 12.54], [5.05, 10.96, 11.66], [0.61, 11.78, 11.32], [8.88, 1.81, 9.84], [2.15, 11.08, 7.18], [11.12, 6.51, 2.73], [11.98, 9.69, 8.9], [7.18, 1.51, 13.16], [13.59, 3.72, 0.25], [3.14, 14.14, 9.56], [4.83, 7.5, 9.72], [1.05, 5.72, 3.03], [4.13, 9.68, 7.98], [1.62, 3.77, 1.55], [6.99, 11.47, 6.41], [4.92, 5.94, 7.58], [11.48, 5.09, 0.71], [10.78, 8.95, 2.35], [9.05, 14.01, 3.99], [10.94, 10.59, 10.91], [13.79, 8.6, 7.65], [10.49, 1.12, 0.6], [9.86, 3.03, 6.48], [8.04, 5.7, 9.56], [6.91, 13.05, 8.43], [13.3, 1.9, 5.96], [3.21, 0.77, 7.0], [8.8, 5.83, 3.45], [3.49, 5.15, 0.44], [9.65, 3.39, 1.07], [13.39, 0.16, 2.84], [4.43, 3.78, 11.17], [3.14, 6.39, 4.19], [7.23, 10.0, 11.04], [7.87, 3.81, 13.59], [1.46, 4.35, 8.61], [4.86, 1.35, 2.16], [8.79, 11.51, 4.66], [1.0, 9.13, 11.57], [9.11, 4.85, 11.7], [10.88, 6.26, 12.72], [1.91, 13.28, 0.99], [5.53, 13.2, 5.29], [6.05, 3.4, 2.76], [0.22, 4.35, 12.11], [5.98, 4.71, 0.7], [10.6, 10.14, 5.6], [13.01, 5.75, 4.23], [10.35, 7.77, 6.47]], "Sb": [[2.2, 1.33, 2.69], [8.59, 3.15, 3.52], [10.6, 14.15, 8.8], [3.36, 7.84, 0.81], [12.58, 6.25, 6.83], [5.72, 11.9, 14.0]], "Se": [[4.7, 12.0, 9.29], [9.31, 0.51, 6.55], [6.0, 5.79, 11.19], [6.87, 8.67, 9.12], [12.26, 9.96, 3.91], [5.44, 1.29, 6.18], [1.4, 8.49, 9.26], [4.89, 1.3, 13.93], [5.37, 9.8, 5.9], [3.76, 8.97, 11.62], [3.95, 3.88, 8.68], [0.05, 12.17, 1.96], [4.15, 8.27, 3.22], [10.38, 2.83, 11.38], [8.08, 3.46, 8.29], [0.51, 9.96, 5.87], [10.21, 8.05, 8.84], [11.49, 11.47, 7.36], [8.78, 13.97, 13.7], [10.93, 13.61, 2.3], [13.26, 13.81, 5.34], [8.08, 9.0, 13.0]], "Te": [[1.56, 2.9, 6.2], [12.85, 6.15, 10.98], [2.06, 13.67, 12.49], [8.63, 12.1, 10.32], [2.85, 12.89, 5.22], [0.92, 2.41, 10.47], [12.95, 1.24, 13.79], [2.51, 5.69, 12.15], [2.64, 6.96, 6.64], [0.6, 7.64, 1.33], [12.31, 3.2, 3.89], [6.44, 1.27, 10.69], [4.7, 4.36, 4.78], [8.11, 6.61, 5.87], [11.82, 9.94, 0.21], [3.52, 11.22, 1.28], [0.86, 12.87, 8.79], [8.31, 9.85, 2.72], [7.38, 6.83, 1.41], [12.33, 12.61, 11.84], [6.32, 13.39, 2.76], [12.09, 2.64, 8.17]]}}, "density": {"method": "The volume that VASP's r²SCAN+rVV10 gave after the learned potential's quench.", "known_error": "It was about 4% under the measured density in 32 chalcogenide glasses and films.", "g_per_cm3": 5.17}, "thermal_conductivity": {"method": "Calculated by the harmonic theory of Allen and Feldman, in r²SCAN+rVV10 without spin, by our plane-wave PAW DFT code. That relaxed the cell's atoms again at its volume, to 0.003 eV/Å, and found its force constants by perturbation theory, at 300 eV and Γ. They were interpolated to 4×4×4 wavevectors. The long-ranged forces of the Born charges are left out in this cell, and the levels there are smeared by 0.05 eV. A mode's diffusivity sums its couplings to the others by the heat flux, and we gave that sum's delta function a Gaussian's standard deviation of 0.38 meV, which is four spacings of the lower half of the modes. The modes have Bose–Einstein statistics, and the structure is frozen at every temperature. Anharmonicity, the long free paths of sound waves, any electrons' heat and a film's interfaces are left out.", "known_error": "It usually reads low, and it failed its check on changes. For about 35 chalcogenide glasses and films at room temperature, it gave a median of about 0.75 of the measured value, and 0.6 to 1.15 for eight in ten. Most bulk selenides read about 0.7, as did Ge₂Sb₂Te₅, the best-measured film, while one laboratory's films and two Te-rich glasses mostly read high. It followed the changes among bulk Ge–Ga–Se glasses, but among like tellurides it did worse than assuming none. Other temperatures are unchecked, and many such glasses soften or crystallise below 600 K.", "at_300_k_w_per_m_k": 0.185, "along_x_y_and_z_at_300_k_w_per_m_k": [0.198, 0.161, 0.195], "by_temperature_w_per_m_k": {"100 K": 0.167, "150 K": 0.177, "200 K": 0.181, "250 K": 0.183, "300 K": 0.185, "400 K": 0.186, "500 K": 0.186, "600 K": 0.187}, "notes_on_the_results": {"cautions": ["Its response to a field was very uneven, or off by over 10% by the program's estimate, so it was run again without the field."]}}, "run_times": ["r²SCAN+rVV10 relaxation, perturbation theory with a field and Allen–Feldman sums in our DFT code (99 atoms): 1,131 s on 16 vCPUs (AMD EPYC).", "r²SCAN+rVV10 relaxation, perturbation theory and Allen–Feldman sums in our DFT code (99 atoms): 941 s on 16 vCPUs (AMD EPYC)."]}